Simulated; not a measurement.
{"formula": "MgHfZrPd", "space_group": "P4mm", "property": "relaxed structure and formation energy", "method": {"name": "r²SCAN", "program": "dft", "known_error": "On alloys and other crystals with few anions or none in our tests, it missed measured formation enthalpies by 0.05 eV per atom and volumes by 1.5% on average. Its competing phases and elements may have used any of our builds. Put on one zero, their energies agreed within 0.13 meV per atom in nine of ten, but about one magnetic run in fifty ended in another state."}, "notes": ["A learned potential took the relaxation's first steps, and DFT finished it. No distortion of lower symmetry was looked for, except any that an order of spins or orbitals brings, so the crystal may be unstable against one.", "The values with spin–orbit coupling rest on a further run, with no atom moved. All the others leave it out.", "The hull is built from a list of measured and predicted phases of these elements, in the same method. Most of those were relaxed by a learned potential and then loosely by DFT, which in a few left the potential's cell as it was.", "In our tests the cohesive energies of 22 transition metals missed by 0.4 eV per atom on average, and a compound carries its elements' errors in proportion.", "The states at the Fermi level are averaged over about 0.1 eV.", "Our list of phases has no other structure of this formula, so none was compared."], "structure": {"cell": {"a": 3.267, "c": 7.467}, "sites": [["Mg", "1a", 0, 0, 0], ["Hf", "1a", 0, 0, 0.4246], ["Zr", "1b", 0.5, 0.5, 0.6997], ["Pd", "1b", 0.5, 0.5, 0.21]], "relaxed_in": "r²SCAN", "before_relaxation": {"source": "a calculated one from the Alexandria database", "space_group": "P4mm", "cell": {"a": 3.274, "c": 7.505}, "sites": [["Mg", "1a", 0, 0, 0], ["Hf", "1a", 0, 0, 0.4273], ["Zr", "1b", 0.5, 0.5, 0.7011], ["Pd", "1b", 0.5, 0.5, 0.2113]]}}, "values": {"formation_energy_eV_per_atom": -0.405, "energy_above_hull_meV_per_atom": 0, "cohesive_energy_eV_per_atom": 4.87, "band_gap_eV": 0.0, "states_at_fermi_level_per_eV_per_atom": 0.52, "unenhanced_sommerfeld_coefficient_mJ_per_K2_per_mol_of_atoms": 1.22, "density_g_per_cm3": 8.34, "volume_Å3_per_atom": 19.92, "magnetic_order": "none", "formation_energy_with_spin_orbit_eV_per_atom": -0.407, "band_gap_with_spin_orbit_eV": 0.0, "states_at_fermi_level_with_spin_orbit_per_eV_per_atom": 0.51, "dimensions_of_bonding": 3, "is_polar": true, "nearest_neighbours_Å": {"Mg–Pd": 2.79, "Hf–Pd": 2.81, "Hf–Zr": 3.09}, "neighbours": {"Mg": "4 Pd at 2.79 Å, 1 Hf at 3.17 Å, 4 Zr at 3.22 Å and 4 Mg at 3.27 Å", "Hf": "4 Pd at 2.81 Å, 4 Zr at 3.09 Å, 1 Mg at 3.17 Å and 4 Hf at 3.27 Å", "Zr": "4 Hf at 3.09 Å, 4 Mg at 3.22 Å and 4 Zr at 3.27 Å", "Pd": "4 Mg at 2.79 Å, 4 Hf at 2.81 Å and 4 Pd at 3.27 Å"}, "shortest_distances_of_other_pairs_Å": {"Zr–Pd": 3.66}, "lowest_mixture_of_other_formulas": [{"formula": "MgHfPd", "space_group": "P4/nmm", "share_of_atoms": 0.533, "formation_energy_eV_per_atom": -0.537, "structure_is_from": "Alexandria"}, {"formula": "HfZr2", "space_group": "P6/mmm", "share_of_atoms": 0.217, "formation_energy_eV_per_atom": -0.03, "structure_is_from": "OQMD"}, {"formula": "Zr2Pd", "space_group": "I4/mmm", "share_of_atoms": 0.158, "formation_energy_eV_per_atom": -0.49, "structure_is_from": "the Materials Project"}, {"formula": "Mg26Pd7", "space_group": "Fm-3", "share_of_atoms": 0.092, "formation_energy_eV_per_atom": -0.366, "structure_is_by_analogy": true}], "energy_above_that_mixture_meV_per_atom": -1}, "notes_on_the_results": {"notes": ["The formation energy is relative to hcp Mg, hcp Hf, ω-Zr (lower in r²SCAN than its usual form) and fcc Pd (ferromagnetic in r²SCAN, unlike the real metal; the moments lower that metal by about 10 meV per Pd atom).", "No lower state came from starting with parallel or opposed spins."]}, "run_times": {"relaxation_and_ground_state": ["The learned potential PET-MAD, first guess at the structure, which DFT may not use (4 atoms): 9 s on 4 vCPUs (Intel Xeon).", "r²SCAN single point, 11 runs: from 6 s (4 atoms, 384 k-points, light settings) to 26 s (8 atoms, 256 k-points, spin-polarised, light settings) on 4 vCPUs, summing to 2.5 min.", "r²SCAN relaxation (4 atoms, 486 k-points, 6 steps): 18 s on 4 vCPUs (Intel Xeon).", "r²SCAN relaxation (4 atoms, 2,700 k-points, 5 steps): 16 s on 16 vCPUs (AMD EPYC).", "r²SCAN single point with band energies (4 atoms, 576 k-points, bands at 228 k-points): 20 s on 4 vCPUs (Intel Xeon).", "r²SCAN single point with density of states (4 atoms, 2,000 k-points): 23 s on 4 vCPUs (Intel Xeon).", "r²SCAN+SOC single point with density of states (4 atoms, 2,000 k-points): 25 s on 16 vCPUs (AMD EPYC).", "Together these used 26 vCPU-minutes."]}}